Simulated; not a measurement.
{"formula": "SrAu2SiTe4", "space_group": "I222", "property": "piezoelectric response", "method": {"name": "r²SCAN+rVV10, from the Berry phases and stresses of strained cells, the Born charges and the vibrations at Γ, at 0 K, with the response to a field in r²SCAN", "program": "dft", "known_error": "In our tests of r²SCAN on three crystals like wurtzite, d₃₃ was 2 to 20% from the measured one, and a soft crystal's coefficients, or those whose electrons' and atoms' parts largely cancel, can be much further off."}, "notes": ["The coefficients are the independent ones of one domain, in Voigt's notation, with x along a and y in the plane of a and b. e is for a held strain, and d for a free crystal. Both change sign in the inverted crystal.", "The values leave out spin–orbit coupling.", "The remaining notes are on the crystal's structure and ground state.", "The ground state's two gaps alone don't show whether spin–orbit coupling has inverted the bands.", "Without spin–orbit coupling, a narrow gap in r²SCAN+rVV10 of a compound of Sb, Te, Hg or Tl can be too wide as well as too narrow."], "caution": "Some of these results are doubtful; see the notes after them.", "values": {"largest_longitudinal_e_C_per_m2": null, "largest_longitudinal_d_pC_per_N": null, "largest_shear_d_pC_per_N": null, "size_of_hydrostatic_d_pC_per_N": null, "largest_longitudinal_g_mV_m_per_N": null, "largest_thickness_coupling_k2_percent": null, "largest_shear_thickness_coupling_k2_percent": null, "largest_clamped_film_e31f_C_per_m2": null, "largest_harvesting_figure_GPa": null, "e_C_per_m2": null, "d_pC_per_N": null}, "structure": {"cell": {"a": 7.181, "b": 8.289, "c": 8.372}, "sites": [["Sr", "2a", 0, 0, 0], ["Au", "4h", 0.5, 0.3236, 0], ["Si", "2d", 0, 0.5, 0], ["Te", "8k", 0.2019, 0.3261, 0.1796]], "relaxed_in": "r²SCAN+rVV10", "starting_structure": "a calculated one from the Alexandria database"}, "ground_state": {"method": "r²SCAN+rVV10", "program": "dft", "energy_above_hull_meV_per_atom": 60, "magnetic_order": "none"}, "notes_on_the_results": {"notes": ["The numbers that follow are only as calculated, and are too unsure to count as results. In r²SCAN+rVV10 the least direct gap is only 0.20 eV, under our limit of 0.3 eV, below which the response to a field may not be converged. A small error in the forces would change the coefficients e by more than a quarter, mostly through the vibration at 9 cm⁻¹. That vibration's kinetic energy is 35% Te, 34% Sr and 30% Au.", "Piezoelectric stress coefficients, with x along a and y in the plane of a and b: e₁₄ = 0.23, e₂₅ = 0.14 and e₃₆ = 0.91 C/m². Strain coefficients, for a free crystal, as calculated but too unsure to count: d₁₄ = 28.2, d₂₅ = 9.6 and d₃₆ = 75.2 pC/N.", "Elastic constants, with the atoms free and no field: C₁₁ = 76.9, C₁₂ = 17.7, C₁₃ = 28.0, C₂₂ = 37.6, C₂₃ = 22.0, C₃₃ = 27.5, C₄₄ = 8.0, C₅₅ = 14.8 and C₆₆ = 12.1 GPa.", "The longitudinal e is largest in size along (x, y, z) = (0.58, 0.58, 0.58), at +0.49 C/m². Of that, +0.15 comes from the electrons with the atoms held, and +0.34 from the atoms' shifts, to which the vibration at 9 cm⁻¹ (35% Te, 34% Sr and 30% Au, by kinetic energy) gives +0.22.", "The coupling k² of a plate's longitudinal thickness vibration is too unsure to count as a result, since a strain or a vibration is so soft that a small error in its stiffness would change it by more than a quarter. A shear thickness vibration's k² is too unsure to count as a result, since a small error in the forces would change it by more than a quarter.", "A clamped film's transverse coefficient e₃₁,f is too unsure to count as a result, since a small error in the forces would change it by more than a quarter.", "The strain coefficients d are too unsure to count one by one, since together they would change by more than a quarter with C₁₁, C₂₂, … C₆₆ each 1 GPa stiffer and the vibrations stiffer by their likely error. Most of that change comes from the vibrations, the lowest of which is at 9 cm⁻¹. So stiffened, the largest longitudinal d would be 13.3 pC/N and the largest shear coefficient would be 36.9 pC/N. A plate's largest voltage coefficient g is less sensitive, and is 110 mV m/N in size, with the field along (x, y, z) = (0.59, 0.70, 0.41). The crystal isn't polar, so an equal pressure on all sides gives no polarisation.", "Those oversensitive figures came out as follows: the longitudinal k² 2.9%, the shear k² 11.1%, e₃₁,f 0.91 C/m², e₃₁,f²/ε 2.7 GPa, the largest longitudinal d 21.8 pC/N and the largest shear coefficient 75.2 pC/N."]}, "run_times": {"this_property": ["r²SCAN+rVV10 finite-difference Γ-point phonons with their ground state, 2 runs (8 atoms): 78 s (192 k-points) and 11 min (9×9×9 k-mesh) on 16 vCPUs.", "r²SCAN DFPT permittivity and Born charges with their ground state (8 atoms, 192 k-points, further k-points of its own for the field's response): 56 s on 16 vCPUs (AMD EPYC).", "r²SCAN+rVV10 single point with Berry-phase polarisation (8 atoms, 7×7×7 k-mesh): 74 s on 4 vCPUs (Intel Xeon).", "r²SCAN+rVV10 single point with Berry-phase polarisation, 6 runs (8 atoms, 7×7×7 k-mesh): 13 to 23 s each on 16 vCPUs, summing to 97 s.", "Together these used 4.1 vCPU-hours."]}}